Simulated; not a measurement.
{"formula": "Co3FeN4", "space_group": "I-42m", "property": "electric field gradients and quadrupole couplings", "method": {"name": "r²SCAN", "program": "dft", "known_error": "In our tests on 74 crystals, none a known magnet or with a U, 83 quadrupole couplings lay typically 10% from the measured ones, but small ones can be far off, and in four salts with nearly degenerate d orbitals Fe's Mössbauer splittings were mostly 1.6 to 3 times too large."}, "notes": ["The gradients are for atoms at rest. Vzz is the tensor's principal value of largest size. A coupling is the size of eQVzz/h, for the isotope's tabulated quadrupole moment Q (Stone, IAEA, INDC(NDS)-0833, 2021). A site's number counts its element's sites in the structure's order.", "The gradients are those of the magnetic state, whose order, uneven filling of the orbitals or slight distortion can give a site a gradient or an asymmetry that the structure's symmetry forbids. Where it makes a site's atoms differ, the largest is given. An NQR line leaves out the hyperfine field of that order, which would split it.", "The remaining notes are on the crystal's structure and ground state.", "r²SCAN can give a metal moments that are too large, or that the real one lacks, and can choose the wrong order.", "r²SCAN puts the magnetic metals Cr, Fe and Co too low in energy beside many of their compounds, so this crystal's energy above the hull may be too high."], "caution": "Some of these results are doubtful; see the notes after them.", "values": {"sites": {"Co1": {"Vzz_1e21_V_per_m2": -0.59, "asymmetry": 0.0, "Vzz_axis": "along c", "isotope": "59Co", "quadrupole_coupling_size_MHz": 5.94, "highest_NQR_line_MHz": 1.27}, "Co2": {"Vzz_1e21_V_per_m2": -0.08, "asymmetry": 0.0, "Vzz_axis": "along c", "isotope": "59Co", "quadrupole_coupling_size_MHz": 0.765, "highest_NQR_line_MHz": 0.164}, "Fe": {"Vzz_1e21_V_per_m2": -0.98, "asymmetry": 0.0}, "N": {"Vzz_1e21_V_per_m2": -0.56, "asymmetry": 0.11, "isotope": "14N", "quadrupole_coupling_size_MHz": 0.275, "highest_NQR_line_MHz": 0.214}}}, "structure": {"cell": {"a": 4.225, "c": 8.534}, "sites": [["Co", "2a", 0, 0, 0], ["Co", "4d", 0, 0.5, 0.25], ["Fe", "2b", 0, 0, 0.5], ["N", "8i", 0.2443, 0.2443, 0.3787]], "relaxed_in": "r²SCAN", "starting_structure": "a calculated one from the Alexandria database"}, "ground_state": {"method": "r²SCAN", "program": "dft", "energy_above_hull_meV_per_atom": 129, "magnetic_order": "ferrimagnetic", "kind_of_order_is_decided_in_this_method": false}, "notes_on_the_results": {"notes": ["At Co2, a coarser mesh of k-points changes the gradient by 15%.", "By Löwdin's projections, Co1's d orbitals hold 7.55 electrons, and dxy + dx²−y² − (dxz + dyz)/2 − dz² is −0.06, with z along the axis of Vzz; Co2's d orbitals hold 7.52 electrons, and dxy + dx²−y² − (dxz + dyz)/2 − dz² is +0.04, with z along the axis of Vzz. These counts move charge from anions to cations, so they compare only between sites with like neighbours, and to about 0.03 electron. A positive imbalance makes Vzz more positive, but uneven p orbitals, which aren't counted, often outweigh it.", "At Fe and N, a coarser mesh of k-points may change the gradient by up to a quarter, or by 0.04 × 10²¹ V/m² where it is small.", "The remaining notes are on the crystal's structure and ground state.", "The magnetic order is undecided, since the lowest states are too close to rank with confidence."]}, "run_times": {"this_property": ["r²SCAN single point with electric field gradients, 2 runs (8 atoms, spin-polarised): 93 s (15×15×15 k-mesh) and 3.0 min (5,488 k-points) on 16 vCPUs.", "r²SCAN single point (8 atoms, 1,152 k-points, spin-polarised): 76 s on 4 vCPUs (AMD EPYC).", "Together these used 78 vCPU-minutes."]}}